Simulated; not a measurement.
{"formula": "C13H11Cl2N3O3", "space_group": "P2_1", "property": "orbital make-up of the electronic states", "method": {"name": "r²SCAN+rVV10, with Löwdin's projections of the states", "program": "our DFT code", "known_error": "In our tests on 61 crystals, our DFT code and VASP agreed within 0.05 eV on a centre and 1 point on a share nine times in ten, but another choice of orbitals often changes a share by 10 to 60% of itself, and typically moves a centre by 0.1 eV, or by 0.3 for an early metal's d and 0.7 for a metal's p."}, "notes": ["Our DFT code projects the states on free atoms' orbitals, made orthogonal by Löwdin's method, and our own script averages over energy, so counts and shares are approximate.", "A shell's centre is the mean energy of the middle 80% of its filled states, over all its element's atoms, and its marks are the means around their 10% and 90% points. Its count includes its share of the bonds, so a formally empty shell has one too.", "Energies are from the valence-band top, and states are counted down to −12 eV. A shell may have gaps between its marks, so its centre is a mean and needn't be a level. Weight in a distant band can pull a mark far out, and the centre too.", "The shares of the highest filled and the lowest empty state are means over any states that are degenerate with them. Those within 0.3 eV can differ, since a flatter band nearby can outweigh that state.", "The rest of the states lies in shells that aren't named, such as most elements' outer s, or in no orbital, as between the atoms.", "The remaining notes are on the crystal's structure and ground state.", "In a crystal of molecules, the gap in r²SCAN+rVV10 was typically 35 to 45% narrower than by G₀W₀ in our tests."], "caution": "Some of these results are doubtful; see the notes after them.", "structure": {"cell": {"a": 3.731, "b": 13.213, "c": 13.198, "beta": 94.11}, "sites": [["C", "2a", 0.0433, 0, 0.3779], ["C", "2a", 0.0339, 0.4342, 0.1228], ["C", "2a", 0.0885, 0.5094, 0.1951], ["C", "2a", 0.1692, 0.338, 0.1449], ["C", "2a", 0.1573, 0.4729, 0.7201], ["C", "2a", 0.1831, 0.547, 0.7952], ["C", "2a", 0.2788, 0.4916, 0.2884], ["C", "2a", 0.3123, 0.3786, 0.7426], ["C", "2a", 0.3517, 0.316, 0.237], ["C", "2a", 0.3851, 0.8708, 0.596], ["C", "2a", 0.3553, 0.5239, 0.8889], ["C", "2a", 0.4114, 0.3929, 0.3096], ["C", "2a", 0.4815, 0.3636, 0.8387], ["H", "2a", 0.0298, 0.8489, 0.4329], ["H", "2a", 0.132, 0.1741, 0.5005], ["H", "2a", 0.1187, 0.948, 0.949], ["H", "2a", 0.036, 0.674, 0.3971], ["H", "2a", 0.0633, 0.6206, 0.7805], ["H", "2a", 0.3085, 0.3171, 0.6881], ["H", "2a", 0.2947, 0.7933, 0.5811], ["H", "2a", 0.3752, 0.5803, 0.9489], ["H", "2a", 0.4537, 0.2405, 0.2537], ["H", "2a", 0.3931, 0.7914, 0.1417], ["H", "2a", 0.4845, 0.5402, 0.4147], ["O", "2a", 0.0896, 0.2178, 0.5581], ["O", "2a", 0.1458, 0.0873, 0.3958], ["O", "2a", 0.3308, 0.5675, 0.3548], ["N", "2a", 0.1169, 0.9225, 0.4443], ["N", "2a", 0.3117, 0.9434, 0.5322], ["N", "2a", 0.4968, 0.9341, 0.0888], ["Cl", "2a", 0.0808, 0.1294, 0.8295], ["Cl", "2a", 0.1024, 0.2454, 0.0527]], "relaxed_in": "r²SCAN+rVV10", "starting_structure": "a measured one from the Crystallography Open Database"}, "values": {"filled_shells": {"C 2p": {"electrons_per_atom": 2.6, "centre_eV": -5.44, "lower_mark_eV": -9.9, "upper_mark_eV": -1.3}, "H 1s": {"electrons_per_atom": 0.6, "centre_eV": -6.79, "lower_mark_eV": -10.6, "upper_mark_eV": -3.5}, "O 2p": {"electrons_per_atom": 4.8, "centre_eV": -4.48, "lower_mark_eV": -8.5, "upper_mark_eV": -1.6}, "N 2p": {"electrons_per_atom": 3.4, "centre_eV": -5.04, "lower_mark_eV": -10.6, "upper_mark_eV": -0.9}, "Cl 3p": {"electrons_per_atom": 5.1, "centre_eV": -3.42, "lower_mark_eV": -6.8, "upper_mark_eV": -1.6}}, "shares_within_0.3_eV_of_the_valence_band_top_percent": {"C 2p": 57, "Cl 3p": 17, "O 2p": 17, "N 2p": 8, "the rest": 1}, "shares_within_0.3_eV_of_the_conduction_band_bottom_percent": {"C 2p": 68, "N 2p": 18, "O 2p": 10, "the rest": 3}, "shares_of_the_highest_filled_state_percent": {"C 2p": 60, "Cl 3p": 19, "O 2p": 17, "N 2p": 3, "the rest": 1}, "shares_of_the_lowest_empty_state_percent": {"C 2p": 69, "N 2p": 17, "O 2p": 10, "the rest": 3}}, "ground_state": {"method": "r²SCAN+rVV10", "program": "our DFT code", "energy_above_hull_meV_per_atom": 311, "magnetic_order": "none"}, "notes_on_the_results": {"notes": ["What a shell has below the lowest energy that is counted, as in the 2s bands of N, O and F, is left out, so its count can be short. That limit may run through a band here, so the marks and centres of H 1s and N 2p may depend on it.", "The remaining notes are on the crystal's structure and ground state.", "Its volume ends 7% smaller than in the measured structure from which it began. The calculation leaves out thermal and zero-point expansion."]}, "run_times": {"this_property": ["Our DFT code, r²SCAN+rVV10 single point with density of states (64 atoms, 63 k-points, 375-point k-mesh for the density of states): 8.0 min on 16 vCPUs (Intel Xeon)."]}}